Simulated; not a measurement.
{"formula": "Bi2Te3", "space_group": "R-3m", "property": "the electronic and static permittivities, Born charges and optical vibrations at Γ", "method": {"name": "the dielectric response, starting from the crystal as relaxed in r²SCAN0", "program": "our DFT code", "as_run": ["Our DFT code calculated the response to a field and the vibrations at Γ by perturbation theory in r²SCAN0, for the relaxed crystal. The force constants come from a coarser k-mesh than usual, and are corrected by the change that r²SCAN shows between the two."], "in_general": "Perturbation theory gives the electronic permittivity and, except in most magnets, the Born charges. Where it can't take the ground state's functional, another stands in. Harmonic vibrations give the ions' part. Against measurements, r²SCAN's electronic permittivity was typically 5% off (HSE06's 2%), at worst 31% high or 66% low, and the top frequency 3%. Across 120 crystals, r²SCAN's static permittivity was typically 4% off below 20, and 21% above. Our DFT code gives the electrons' response and force constants. A repeat uses VASP. Our own scripts take slopes where runs give only forces or Berry phases, impose symmetry and sum rules, find the modes, and apply Gonze and Lee's formulas."}, "notes": ["Our DFT code calculated the response to a field and the vibrations at Γ by perturbation theory in r²SCAN0, for the relaxed crystal. The force constants come from a coarser k-mesh than usual, and are corrected by the change that r²SCAN shows between the two."], "caution": "Some of these results are doubtful; see the notes after them.", "values": {"electronic_permittivity": null, "static_permittivity": null, "refractive_index": null, "birefringence": null, "lowest_optical_vibration_at_Γ_in_cm⁻¹": null, "highest_vibration_at_Γ_without_the_longitudinal_shift_in_cm⁻¹": null, "highest_vibration_at_Γ_with_the_longitudinal_shift_in_cm⁻¹": null}, "structure": {"cell": {"a": 4.38, "c": 32.559}, "sites": [["Bi", "6c", 0, 0, 0.3961], ["Te", "3a", 0, 0, 0], ["Te", "6c", 0, 0, 0.2187]], "relaxed_in": "r²SCAN0", "starting_structure": "a measured one from the Crystallography Open Database"}, "notes_on_the_results": {"notes": ["This tool's values are printed only as calculated, and are too unsure to count as results. The response to a field didn't converge with the k-points of our usual mesh, and a run on a finer one gave no result.", "Electronic permittivity ε∞, with the ions held: 19.36 in the plane of a and b and 9.84 along c, with a mean of 16.19. Well below the gap and above the vibrations, the mean gives a refractive index of 4.023, and the birefringence is 1.263, with the lower index for a field along c.", "Born charges in e, as means over directions: Bi +5.81 (principal values +2.26, +7.59 and +7.59), Te1 −5.03 (principal values −6.04, −6.04 and −3.01), Te2 −3.30 (principal values −4.57, −4.57 and −0.75).", "Static permittivity, with the ions free and the cell held: 132 in the plane of a and b and 12.0 along c, with a mean of 91.7. Of the 75.5 that the ions add to the mean, 74.1 comes from the vibration at 52 cm⁻¹ (kinetic energy 56% Te and 44% Bi). The polar vibrations' mean frequency, weighted by what each adds and taken over inverse squares, is 53 cm⁻¹.", "Optical vibrations at Γ, without the longitudinal shift, in cm⁻¹: 37 (×2), 52* (×2), 60, 107* (×2), 110 (×2), 115*, 144*, 152. Those marked * are infrared-active. The lowest one's kinetic energy is 73% Bi and 27% Te, and the highest one's 53% Te and 47% Bi. With the field that a long polar wave brings, the highest frequency in any direction is 152 cm⁻¹."], "on_the_method": {"caveats": ["This tool's values are printed only as calculated, and are too unsure to count as results."]}}, "run_times": {"this_calculation": ["Our DFT code, r²SCAN0 DFPT Γ-point phonons with their ground state (5 atoms, 100 k-points): 17 min on 32 vCPUs (Intel Xeon).", "Our DFT code, r²SCAN DFPT Γ-point phonons with their ground state, 2 runs (5 atoms): 79 s (100 k-points) and 3.4 min (144 k-points) on 16 vCPUs (Intel Xeon).", "Our DFT code, r²SCAN0 single point (5 atoms, 50 k-points): 53 s on 16 vCPUs (Intel Xeon).", "Our DFT code, r²SCAN0 DFPT permittivity and Born charges with their ground state (5 atoms, 50 k-points): 12 min on 16 vCPUs (Intel Xeon).", "Our DFT code, r²SCAN DFPT permittivity and Born charges with their ground state (5 atoms, 50 k-points): 90 s on 4 vCPUs (Intel Xeon).", "Our DFT code, r²SCAN DFPT permittivity and Born charges with their ground state (5 atoms, 144 k-points, 288-point k-mesh for the field's response in a reduced basis, 2,304-point k-mesh for the sum of the electric susceptibility): 2.6 min on 16 vCPUs (Intel Xeon).", "Our DFT code, r²SCAN0 DFPT permittivity and Born charges with their ground state, unfinished (5 atoms, 256 k-points): 10 h on 32 vCPUs (Intel Xeon).", "Together these used 335 vCPU-hours."]}}